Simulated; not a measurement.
{"formula": "Au3GeSb", "space_group": "C2/m", "property": "relaxed structure and formation energy", "method": {"name": "r²SCAN", "program": "dft", "known_error": "On compounds other than oxides and halides in our tests, it missed measured formation enthalpies by 0.06 eV per atom and volumes by 1.6% on average. Its competing phases and elements may have used any of our builds. Put on one zero, their energies agreed within 0.13 meV per atom in nine of ten, but about one magnetic run in fifty ended in another state."}, "notes": ["The values with spin–orbit coupling rest on a further run, with no atom moved. All the others leave it out.", "The hull is built from a list of measured and predicted phases of these elements, in the same method. Most of those were relaxed by a learned potential and then loosely by DFT, which in a few left the potential's cell as it was.", "In our tests the cohesive energies of 22 transition metals missed by 0.4 eV per atom on average, and a compound carries its elements' errors in proportion.", "The states at the Fermi level are averaged over about 0.1 eV.", "A label such as Au1 counts that element's sites, in the structure's order.", "The formation energy is relative to fcc Au, diamond Ge and rhombohedral Sb.", "Our list of phases has no other structure of this formula, so none was compared."], "values": {"formation_energy_eV_per_atom": 0.059, "energy_above_hull_meV_per_atom": 87, "cohesive_energy_eV_per_atom": 3.28, "band_gap_eV": 0.0, "states_at_fermi_level_per_eV_per_atom": 0.3, "unenhanced_sommerfeld_coefficient_mJ_per_K2_per_mol_of_atoms": 0.71, "density_g_per_cm3": 12.06, "volume_Å3_per_atom": 21.62, "magnetic_order": "none", "formation_energy_with_spin_orbit_eV_per_atom": 0.058, "band_gap_with_spin_orbit_eV": 0.0, "states_at_fermi_level_with_spin_orbit_per_eV_per_atom": 0.31, "dimensions_of_bonding": 3, "is_polar": false, "nearest_neighbours_Å": {"Au–Ge": 2.53, "Au–Au": 2.78, "Au–Sb": 2.79}, "neighbours": {"Au1": "6 Au (4 at 2.78 to 2.83 and 2 at 3.42 Å), 2 Sb at 2.86 Å and 1 Ge at 2.92 Å", "Au2": "1 Ge at 2.53 Å, 3 Sb (2 at 2.79 and 1 at 3.12 Å) and 3 Au (1 at 2.79 and 2 at 2.87 Å)", "Au3": "3 Ge at 2.59 Å, 5 Au (2 at 2.83, 2 at 3.42 and 1 at 3.44 Å) and 1 Sb at 2.87 Å", "Ge": "5 Au (1 at 2.53, 3 at 2.59 and 1 at 2.92 Å)", "Sb": "6 Au at 2.79 to 3.12 Å and 1 Sb at 3.01 Å"}, "shortest_distances_of_other_pairs_Å": {"Ge–Ge": 3.19}, "lowest_mixture_of_other_formulas": [{"formula": "AuGeSb", "space_group": "C2", "share_of_atoms": 0.6, "formation_energy_eV_per_atom": -0.046, "structure_is_by_analogy": true}, {"formula": "Au", "share_of_atoms": 0.4}], "energy_above_that_mixture_meV_per_atom": 87}, "structure": {"cell": {"a": 13.22, "b": 4.457, "c": 7.631, "beta": 105.92}, "sites": [["Au", "4i", 0.0885, 0, 0.1491], ["Au", "4i", 0.1866, 0, 0.5234], ["Au", "4i", 0.3849, 0, 0.0632], ["Ge", "4i", 0.1931, 0, 0.8576], ["Sb", "4i", 0.4322, 0, 0.6294]], "relaxed_in": "r²SCAN", "before_relaxation": {"source": "a calculated one from the Alexandria database", "space_group": "P-1", "cell": {"a": 4.577, "b": 6.94, "c": 7.629, "alpha": 104.35, "beta": 90.08, "gamma": 108.04}, "sites": [["Au", "2i", 0.0994, 0.1726, 0.1549], ["Au", "2i", 0.1922, 0.3764, 0.5316], ["Au", "2i", 0.3809, 0.7814, 0.0623], ["Ge", "2i", 0.1961, 0.3857, 0.8687], ["Sb", "2i", 0.4171, 0.8555, 0.6254]]}}, "notes_on_the_results": {"notes": ["DFT reaches this structure both by itself and after a learned potential has taken the relaxation's first steps. No distortion of lower symmetry was looked for, except any that an order of spins or orbitals brings, so the crystal may be unstable against one.", "The crystal's relaxation began in space group P-1 with 10 atoms in the primitive cell, and ended within 0.03 Å of the higher symmetry of space group C2/m.", "No lower state came from starting with parallel or opposed spins."]}, "run_times": {"relaxation_and_ground_state": ["The learned potential PET-MAD, first guess at the structure, which DFT may not use (10 atoms): 13 s on 4 vCPUs (AMD EPYC).", "r²SCAN single point, 2 runs (10 atoms, 48 k-points, spin-polarised): 25 to 26 s each on 4 vCPUs (AMD EPYC).", "r²SCAN single point, 11 runs (light settings): from 8 s (10 atoms, 160 k-points) to 28 s (20 atoms, 80 k-points, spin-polarised) on 16 vCPUs (AMD EPYC), summing to 3.1 min.", "r²SCAN relaxation, 3 runs (10 atoms): from 13 s (72 k-points, 5 steps) to 44 s (462 k-points, 6 steps) on 16 vCPUs (AMD EPYC), summing to 98 s.", "r²SCAN single point with band energies (10 atoms, 252 k-points, bands at 516 k-points): 26 s on 16 vCPUs (AMD EPYC).", "r²SCAN single point with density of states (10 atoms, 112 k-points, 896-point k-mesh for the density of states): 17 s on 16 vCPUs (AMD EPYC).", "r²SCAN+SOC single point with density of states (10 atoms, 112 k-points, 896-point k-mesh for the density of states): 97 s on 16 vCPUs (AMD EPYC).", "Together these used 2.0 vCPU-hours."]}}